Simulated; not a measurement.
{"formula": "TlS", "space_group": "I4/mcm", "property": "relaxed structure and ground state", "method": {"name": "r²SCAN", "program": "dft", "spin_orbit_shift_from": {"band gap": "r²SCAN+SOC", "formation energy": "r²SCAN+SOC"}, "in_general": "The crystal is relaxed with density functional theory in a plane-wave PAW code, using r²SCAN, a meta-GGA functional, with spin. DFT starts from a learned potential's guess (PET-MAD or PET-OMat) where that lies near the starting structure, and from the starting structure too where the guess goes far. A few collinear magnetic orders are tried wherever a moment survives, and the relaxation keeps the starting symmetry unless such an order lowers it. All this is at 0 K, for perfectly ordered crystals, without zero-point energy, spin–orbit coupling, a Hubbard U or long-range dispersion forces."}, "values": {"volume_Å3_per_atom": 26.75, "density_g_per_cm3": 7.34, "formation_energy_eV_per_atom": -0.325, "cohesive_energy_eV_per_atom": 2.84, "band_gap_eV": 0.83, "least_direct_gap_eV": 1.31, "formation_energy_with_spin_orbit_eV_per_atom": -0.278, "band_gap_with_spin_orbit_eV": 0.8, "magnetic_order": "none"}, "structure": {"cell": {"a": 7.876, "c": 6.9}, "sites": [["Tl", "4a", 0, 0, 0.25], ["Tl", "4b", 0, 0.5, 0.25], ["S", "8h", 0.1716, 0.6716, 0]], "relaxed_in": "r²SCAN", "starting_structure": "a measured one from the Crystallography Open Database", "before_relaxation": {"space_group": "I4/mcm", "cell": {"a": 7.786, "c": 6.8}, "sites": [["Tl", "4a", 0, 0, 0.25], ["Tl", "4b", 0, 0.5, 0.25], ["S", "8h", 0.179, 0.679, 0]]}}, "measured": ["Measured at an unlisted temperature: a = 7.786 Å and c = 6.800 Å (Hahn and Klingler, Zeitschrift für anorganische und allgemeine Chemie 260, 110, 1949; COD 1538054). The relaxed volume is 3.8% larger. In the measured cell, the relaxed fractional coordinates put every atom within 0.09 Å of its measured place."], "notes_on_the_results": {"notes": ["Relaxed TlS: space group I4/mcm, 8 atoms in the primitive cell, 26.75 Å³ per atom, 7.34 g/cm³", "Neighbours: Tl1 has 8 S at 3.39 Å and 2 Tl at 3.45 Å [TlS₈ square antiprism]. Tl2 has 4 S at 2.57 Å [TlS₄ tetrahedron, angles 96 to 117°]. S has 6 Tl (2 at 2.57 and 4 at 3.39 Å, the nearest two 84° apart).", "Formation energy: −0.325 eV per atom, from hcp Tl (space group P6_3/mmc) and orthorhombic S₈ (space group Fddd).", "Magnetism: no moments survive from a start with parallel spins.", "Band gap (r²SCAN): 0.83 eV, indirect, from the zone-boundary point k = (1, 0, 0) to a point near k = (0.5, 0.5, 0.26). The least direct gap is 1.31 eV, at a point near k = (1, 0, 0.07). Here k is in the reciprocal axes of the conventional cell.", "Band gap in r²SCAN, with spin–orbit coupling: 0.80 eV, against 0.83 eV without it. With it the least direct gap is 1.08 eV.", "In r²SCAN the coupling raises the formation energy by 0.047 eV per atom, to −0.278."]}, "run_times": {"this_calculation": ["r²SCAN single point, 2 runs (8 atoms): 8 s (4×4×4 k-mesh) and 24 s (45 k-points, spin-polarised) on 4 vCPUs (Intel Xeon).", "r²SCAN relaxation, 2 runs (8 atoms, 4 steps): 28 s (45 k-points) and 29 s (192 k-points) on 4 vCPUs (Intel Xeon).", "r²SCAN single point with band energies, 3 runs (8 atoms, 5×5×5 k-mesh): from 10 s (bands at 9 k-points) to 16 s (bands at 60 k-points) on 4 vCPUs (Intel Xeon), summing to 37 s.", "r²SCAN+SOC single point with band energies (8 atoms, 4×4×4 k-mesh, bands at 12 k-points): 13 s on 16 vCPUs (Intel Xeon).", "Together these used 12 vCPU-minutes."]}}